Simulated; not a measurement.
{"molecule": "Sn(OtBu)", "what": "The cross section and rate for the ionisation of (tert-butoxo)tin by electrons, with its polarisability, in the gas", "formula": "C4H9OSn", "ligands": {"OtBu": "tert-butoxo"}, "about": "Each species is calculated as one molecule in vacuum, in its lowest form found. Molecules are chosen to fill series, and some have never been made.", "series": ["The ions of M(OtBu), in the gas", "The ions of SnX, in the gas", "The ions of SnClₙ(OtBu), in the gas", "The ions of Sn(OtBu)ₙ, in the gas"], "method": {"structure": "The lowest form found of the neutral, a doublet, from starts that the learned potential OrbMol-v2 proposed. It was relaxed in ωB97X-D3(BJ), in PySCF.", "cross_section": "The binary-encounter-Bethe (BEB) model of Kim and Rudd (Phys. Rev. A 50, 3954), a formula with no fitted constant, on the binding and kinetic energies of Hartree–Fock orbitals from PySCF 2.15.1. Those are in def2-TZVP. The level with the largest share (95%) of the orbital that ωB97X-D3(BJ)'s ion lacks is moved to ωB97M-V's vertical ionisation energy, as is any that lies above that, and the others keep Hartree–Fock's energies, which are often too deep. The rates depend strongly on those levels, so they're rougher than the peak. It's the total over all the ions that a collision gives, but leaves out excitation followed by autoionisation. Orbitals of like energies are listed together. Atoms beyond Ne have that basis uncontracted, and SBKJC core potentials, after Huo and Kim (Chem. Phys. Lett. 319, 576). Ionisation from those cores is left out.", "on_G₀W₀'s_levels": "The same sum, on ωB97X-D3(BJ)'s orbitals in that basis, with their binding energies from PySCF's G₀W₀ (density-fitted, by analytic continuation), and with no level moved. Each estimates a band of the photoelectron spectrum, without spin–orbit coupling, though beyond about 20 eV a real band often breaks up into satellites. Levels that DFT puts deeper than 40 eV only keep DFT's energies, and are marked so. A level's make-up is Löwdin's, in the free atoms' orbitals. Each spin has levels of its own, which only roughly stand for the ion's multiplets.", "dipole_and_polarisability": "ωB97M-V without its VV10 term, in PySCF, with all electrons in x2c-TZVPPall and diffuse functions. The polarisability is the electronic part alone, from the dipole in small static fields."}, "checks_against_measurements": ["On 13 measured peak cross sections of main-group molecules (etchants, CO2 and halides of Si, Ga, Ge and Sn), BEB on Hartree–Fock's levels is off by a mean of 1.54 Å² (20.6%), and it misses the limits that were set beforehand (20% in values, 50% in their differences, and 85% of those with the right sign). Its mean signed error is -9.8%, and its largest is 3.71 Å². Its differences between related molecules are 38% off, and 10 of the 11 that are clearly not zero have the right sign. On those 13, BEB on G₀W₀'s levels is off by 22.7%, and misses the limits too. On 7 more (alcohols, oxides of nitrogen and C2H2), which are too few to judge, the two are off by 12.5% and 20.6%, or 16.1% and 19.5% with a rough value for SiMe4.", "The rates, and the cross sections away from the peak, aren't checked.", "On 240 measured photoelectron bands up to 20 eV, of 50 small closed-shell molecules with no metal (matched in order), G₀W₀ is off by a mean of 0.24 eV (1.6%) and at most 1.0 eV, which passes the limit of 3% that was set beforehand. On 58 measured first bands of closed shells, many with heavy atoms, G₀W₀ is off by a mean of 0.15 eV (1.3%) and at most 0.5 eV, which passes the limit of 3% that was set beforehand. Radicals' aren't checked.", "On 16 measured polarisabilities (of hydrides, halides, three metallocenes and OsO4), ωB97M-V is off by a mean of 0.31 Å³ (3.6%), which passes the limit of 6% that was set beforehand, as do its trends. It had no case like this one, so this counts as unchecked."], "vertical_ionisation_energy_eV": {"ωB97M-V": 6.46, "PBE0-D3(BJ)": 6.48, "r²SCAN-D4": 6.52, "B2GP-PLYP-D3(BJ)": 6.39, "CCSD(T)": 6.46}, "Hartree–Fock_orbitals_[binding_eV,kinetic_eV,electrons]": [[6.8, 11.5, 1, "moved to the ionisation energy"], [10.2, 29.5, 1], [10.9, 39.2, 1], [11.3, 50.4, 2], [12.2, 36.1, 1], [12.8, 32.1, 1], [13.4, 37.6, 4], [13.9, 28.4, 2], [14.3, 30.9, 1], [14.5, 27.5, 1], [15.0, 28.3, 3], [15.4, 27.0, 1], [16.6, 30.1, 4], [17.3, 32.2, 2], [20.4, 40.3, 2], [25.3, 34.8, 4], [28.5, 41.4, 2], [35.4, 66.4, 2], [305.5, 435.9, 8], [558.3, 794.5, 2]], "BEB_cross_section_Å²": {"8 eV": 0.519, "10 eV": 1.12, "12 eV": 1.79, "15 eV": 3.29, "20 eV": 6.79, "30 eV": 11.7, "50 eV": 15.6, "70 eV": 16.3, "100 eV": 15.6, "200 eV": 12.2, "500 eV": 7.11, "1000 eV": 4.29}, "its_peak": {"eV": 70, "Å²": 16.3}, "BEB_rate_coefficient_for_Maxwellian_electrons_m³_per_s": {"kT = 2 eV": {"value": 1.3e-15, "with_the_methods'_highest_and_lowest_ionisation_energies": [1.3e-15, 1.4e-15]}, "kT = 3 eV": {"value": 6.3e-15, "with_the_methods'_highest_and_lowest_ionisation_energies": [6.2e-15, 6.5e-15]}, "kT = 5 eV": {"value": 2.9e-14, "with_the_methods'_highest_and_lowest_ionisation_energies": [2.9e-14, 2.9e-14]}, "kT = 10 eV": {"value": 1.3e-13, "with_the_methods'_highest_and_lowest_ionisation_energies": [1.2e-13, 1.3e-13]}}, "on_G₀W₀'s_levels": {"G₀W₀_levels_[binding_eV,kinetic_eV,electrons,make-up]": [[6.5, 12.7, 1, "91% Sn 5p"], [9.6, 42.9, 1, "47% O 2p"], [10.0, 45.9, 1, "49% O 2p, 20% C 2p"], [10.0, 53.0, 2, "62% O 2p, 23% C 2p"], [11.5, 33.8, 1, "33% Sn 5s, 25% C 2p"], [12.0, 34.4, 1, "32% C 2p, 24% Sn 5s"], [12.4, 36.9, 4, "54% C 2p, 28% H 1s"], [13.1, 29.1, 2, "57% C 2p, 41% H 1s"], [13.6, 28.1, 2, "51% C 2p, 30% H 1s"], [14.1, 28.0, 3, "54% C 2p, 31% H 1s"], [14.3, 25.6, 1, "44% C 2p, 23% H 1s"], [15.4, 29.6, 4, "61% C 2p, 23% H 1s"], [16.0, 31.9, 2, "46% C 2p"], [18.3, 40.9, 2, "24% O 2p, 22% C 2s"], [22.4, 35.5, 4, "47% C 2s, 32% H 1s"], [24.6, 43.3, 2, "50% C 2s"], [29.7, 65.6, 2, "59% O 2s"], [279.6, 435.5, 8, "99% C 1s", "DFT's"], [522.2, 793.9, 2, "100% O 1s", "DFT's"]], "BEB_cross_section_Å²": {"8 eV": 0.464, "10 eV": 1.05, "12 eV": 1.93, "15 eV": 3.95, "20 eV": 8.06, "30 eV": 13.5, "50 eV": 17.6, "70 eV": 18.2, "100 eV": 17.4, "200 eV": 13.5, "500 eV": 7.82, "1000 eV": 4.71}, "its_peak": {"eV": 68, "Å²": 18.2}, "BEB_rate_coefficient_for_Maxwellian_electrons_m³_per_s": {"kT = 2 eV": 1.4e-15, "kT = 3 eV": 6.9e-15, "kT = 5 eV": 3.3e-14, "kT = 10 eV": 1.4e-13}, "agreement": "Its first level, at 6.53 eV, is 2% above ωB97M-V's vertical ionisation energy without its spin–orbit shift. Its peak is 12% above that on Hartree–Fock's levels, and its rate at kT = 3 eV is 10% above theirs."}, "in_ωB97M-V": {"dipole_moment_D": 1.17, "mean_polarisability_Å³": 15.5}, "atoms_in_ωB97X-D3(BJ)_Å": "Sn 0.000 0.000 0.000; C 2.009 -2.593 1.238; C 1.847 -1.316 2.069; C 3.160 -0.966 2.773; C 0.719 -1.482 3.092; O 1.546 -0.219 1.202; H 2.285 -3.451 1.871; H 2.794 -2.453 0.479; H 1.064 -2.839 0.725; H 3.045 -0.032 3.344; H 3.466 -1.767 3.466; H 3.959 -0.818 2.030; H 0.582 -0.548 3.659; H 0.940 -2.293 3.805; H -0.229 -1.726 2.582", "run_times": ["ωB97X-D3(BJ) relaxations of a neutral species, with its vibrations, and its single points in four functionals and with spin–orbit coupling, and its ions at that structure, its Hartree–Fock orbitals and its dipole in small fields, in PySCF (15 atoms): 755 s on 8 vCPUs (AMD EPYC).", "ωB97X-D3(BJ) single points of a neutral and its cation, with the neutral's Hartree–Fock orbitals and G0W0 levels, in PySCF (15 atoms): 227 s on 8 vCPUs (AMD EPYC)."]}